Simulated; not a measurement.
{"formula": "Zr2TiAl", "space_group": "P4/mmm", "property": "magnetic ground state among collinear orders", "method": {"name": "r²SCAN", "program": "dft", "known_error": "On metals with no moment on V to Ni or in an f shell in our tests, it told rightly whether a magnet has a net moment or is an antiferromagnet in 4 of 7, gave moments to 7 of 18 that have no magnetic order, and made weak magnets' moments several times too large. Its competing phases and elements may have used any of our builds. Put on one zero, their energies agreed within 0.13 meV per atom in nine of ten, but about one magnetic run in fifty ended in another state."}, "notes": ["The moments are spins alone, and a site's is that within a sphere whose radius is about 0.4 of its atom's shortest bond."], "caution": "Some of these results are doubtful; see the notes after them.", "values": {"magnetic_order": "antiferromagnetic", "kind_of_order_is_decided_in_this_method": true, "net_moment_μB_per_formula_unit": 0.0, "site_moments_μB": {"Ti": [0.95, -0.95]}, "list_of_orders": [{"order": "the ground state's order (spins opposed in none of the Ti–Ti pairs at 4.21 Å and half at 4.30 Å)", "energy_meV_per_magnetic_atom": -21}, {"order": "spins opposed in all of the Ti–Ti pairs at 4.21 Å and half at 4.30 Å (0.5 μB on Ti)", "energy_meV_per_magnetic_atom": -6.0}, {"order": "no moments", "energy_meV_per_magnetic_atom": 0}]}, "structure": {"cell": {"a": 4.338, "c": 4.183}, "sites": [["Zr", "2e", 0, 0.5, 0.5], ["Ti", "1a", 0, 0, 0], ["Al", "1c", 0.5, 0.5, 0]], "relaxed_in": "r²SCAN", "starting_structure": "a calculated one from the Alexandria database"}, "ground_state": {"method": "r²SCAN", "program": "dft", "energy_above_hull_meV_per_atom": 29}, "notes_on_the_results": {"notes": ["By their coarse meshes of k-points, the list's energies can be several meV off.", "Spins are parallel out to 4.18 Å, and opposed in half of the Ti–Ti pairs at 4.34 Å and in half at 6.03 Å. The spins form alternating (100) layers, 4.3 Å apart. Only some starts reach its moments, and DFT often gives such a metal moments that the real one lacks, so this one's may not be real.", "This is the lowest state found from nine collinear starts. The list's distances and energies, per Ti, are from rougher runs with fewer k-points, on the structure relaxed from parallel spins. With the two compared states relaxed and with the full k-points, this state lies 20 meV per Ti below the state without moments."]}}